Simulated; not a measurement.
{"formula": "CaAuBr4", "space_group": "P2_1/c", "property": "band gap", "method": {"name": "HSE06, without phonons or spin–orbit coupling, but for the values that name the coupling", "program": "dft", "known_error": "We have no test on such magnets, and in our tests on 44 magnetic insulators of 3d metals HSE06 missed the measured gap by 0.7 eV on average."}, "notes": ["Whether the gap is direct is judged in the zone of the magnetic cell, which is twice as large as the crystal's primitive cell and folds its bands.", "That is with the moments along c, and is only an estimate, since a magnet's band edges may be other states in the two methods.", "The remaining notes are on the crystal's structure and ground state.", "r²SCAN+rVV10 can choose the wrong magnetic order, or give one to a crystal that really has none."], "structure": {"cell": {"a": 6.823, "b": 4.224, "c": 14.016, "beta": 117.63}, "sites": [["Ca", "2a", 0, 0, 0], ["Au", "2d", 0.5, 0, 0.5], ["Br", "4e", 0.2065, 0.1284, 0.8657], ["Br", "4e", 0.3051, 0.4995, 0.1247]], "relaxed_in": "r²SCAN+rVV10", "starting_structure": "a calculated one from the Alexandria database"}, "values": {"band_gap_eV": 1.28, "gap_type": "direct", "least_direct_gap_eV": 1.28, "band_gap_with_spin_orbit_eV": 1.28, "sizes_of_the_largest_moments_within_atomic_spheres_μB": {"Au": 0.4, "Br": 0.13}}, "ground_state": {"method": "r²SCAN+rVV10", "program": "dft", "energy_above_hull_meV_per_atom": 53, "band_gap_eV": 0.53, "band_gap_with_spin_orbit_eV": 0.53, "magnetic_order": "antiferromagnetic"}, "notes_on_the_results": {"notes": ["Spin–orbit coupling doesn't change the gap in r²SCAN+rVV10 on this structure, and so is taken not to change HSE06's."]}, "run_times": {"this_property": ["HSE06 single point with band energies (24 atoms, 15 k-points, bands at 12 k-points, spin-polarised): 33 s on 32 vCPUs (AMD EPYC)."]}}